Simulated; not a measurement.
{"formula": "MgTiNiZn", "space_group": "F-43m", "property": "relaxed structure and formation energy", "method": {"name": "r²SCAN", "program": "dft", "known_error": "On alloys and other crystals with few anions or none in our tests, it missed measured formation enthalpies by 0.05 eV per atom and volumes by 1.5% on average. Its competing phases and elements may have used any of our builds. Put on one zero, their energies agreed within 0.13 meV per atom in nine of ten, but about one magnetic run in fifty ended in another state."}, "notes": ["A learned potential took the relaxation's first steps, and DFT finished it. No distortion of lower symmetry was looked for, except any that an order of spins or orbitals brings, so the crystal may be unstable against one.", "The hull is built from a list of measured and predicted phases of these elements, in the same method. Most of those were relaxed by a learned potential and then loosely by DFT, which in a few left the potential's cell as it was.", "In our tests the cohesive energies of 22 transition metals missed by 0.4 eV per atom on average, and a compound carries its elements' errors in proportion.", "The states at the Fermi level are averaged over about 0.1 eV.", "Our list of phases has no other structure of this formula, so none was compared."], "structure": {"cell": {"a": 6.131}, "sites": [["Mg", "4a", 0, 0, 0], ["Ti", "4b", 0.5, 0.5, 0.5], ["Ni", "4c", 0.25, 0.25, 0.25], ["Zn", "4d", 0.75, 0.75, 0.75]], "relaxed_in": "r²SCAN", "before_relaxation": {"source": "a calculated one from the Open Quantum Materials Database", "space_group": "F-43m", "cell": {"a": 6.163}, "sites": [["Mg", "4a", 0, 0, 0], ["Ti", "4b", 0.5, 0.5, 0.5], ["Ni", "4c", 0.25, 0.25, 0.25], ["Zn", "4d", 0.75, 0.75, 0.75]]}}, "values": {"formation_energy_eV_per_atom": -0.211, "energy_above_hull_meV_per_atom": 81, "cohesive_energy_eV_per_atom": 3.34, "band_gap_eV": 0.0, "states_at_fermi_level_per_eV_per_atom": 0.58, "unenhanced_sommerfeld_coefficient_mJ_per_K2_per_mol_of_atoms": 1.36, "density_g_per_cm3": 5.65, "volume_Å3_per_atom": 14.41, "magnetic_order": "none", "dimensions_of_bonding": 3, "is_polar": false, "nearest_neighbours_Å": {"Mg–Zn": 2.66, "Ti–Ni": 2.66}, "neighbours": {"Mg": "4 Zn at 2.66 Å, 4 Ni at 2.66 Å and 6 Ti at 3.07 Å", "Ti": "4 Ni at 2.66 Å, 4 Zn at 2.66 Å and 6 Mg at 3.07 Å", "Ni": "4 Ti at 2.66 Å, 4 Mg at 2.66 Å and 6 Zn at 3.07 Å", "Zn": "4 Mg at 2.66 Å, 4 Ti at 2.66 Å and 6 Ni at 3.07 Å"}, "lowest_mixture_of_other_formulas": [{"formula": "Mg3TiNi2", "space_group": "Fd-3m", "share_of_atoms": 0.5, "formation_energy_eV_per_atom": -0.249, "structure_is_from": "the Materials Project"}, {"formula": "TiZn2", "space_group": "P6_3/mmc", "share_of_atoms": 0.25, "formation_energy_eV_per_atom": -0.29, "structure_is_from": "the Materials Project"}, {"formula": "TiNiZn", "space_group": "Cmcm", "share_of_atoms": 0.25, "formation_energy_eV_per_atom": -0.384, "structure_is_from": "Alexandria"}], "energy_above_that_mixture_meV_per_atom": 81}, "notes_on_the_results": {"notes": ["The formation energy is relative to hcp Mg, ω-Ti (lower in r²SCAN than its usual form), ferromagnetic fcc Ni and hcp Zn.", "No lower state came from starting with parallel or opposed spins."]}, "run_times": {"relaxation_and_ground_state": ["The learned potential PET-OMat, first guess at the structure, which DFT may not use (4 atoms): 9 s on 4 vCPUs (AMD EPYC).", "r²SCAN single point, 7 runs: from 5 s (4 atoms, 8×8×8 k-mesh, light settings) to 39 s (8 atoms, 256 k-points, spin-polarised, light settings) on 4 vCPUs, summing to 1.9 min.", "r²SCAN relaxation, 2 runs (4 atoms, 4 steps): 7 s (9×9×9 k-mesh) and 12 s (15×15×15 k-mesh) on 4 vCPUs (AMD EPYC).", "r²SCAN single point with band energies (4 atoms, 9×9×9 k-mesh, bands at 132 k-points): 8 s on 4 vCPUs (AMD EPYC).", "Together these used 10 vCPU-minutes."]}}